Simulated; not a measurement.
{"series": "K through sheets with one chalcogen vacancy in the upper face", "what_changes": "the sheet", "about": "These values are gathered from the members' own records, and the series may have further members that aren't given here. A pair of members is compared in the methods that have both. The methods disagree on it if two put it in opposite orders, each by more than any stated margin, and it's otherwise too close to tell if one is within that margin. Signs are counted likewise. A percentage is null where the mean size is within the margin. Agreement between methods doesn't show that they're right.", "quantities": [{"quantity": "the barrier for one neutral atom to pass through, from where it lands on the upper face (0 where it falls into the opening; a low one can hide a deep trap, as it leaves out the energy to get away), in eV", "methods_and_checks": ["Plane-wave PAW DFT in our DFT code, on a neutral, free-standing sheet. r²SCAN+rVV10 (in TaS₂ and NbS₂, rev-vdW-DF2) relaxed the minima and paths, which the learned potential PET-MAD-S 1.6 proposed, and the other functionals are single points at its structures. The barriers are unchecked, as we found no measured one for a metal's passage through a known opening. Against related measurements, mostly on supported sheets or bulk crystals, r²SCAN+rVV10 missed two of our marks. Taking a top under the free atom's energy plus 0.3 eV as passable, it gave 4 of 5 reported outcomes (3 of them inferred with DFT's help), but not the only one that was blocked, Au at bilayer silica. For K on graphene it gave a binding 46% (0.46 eV) stronger, and a height just over 7% lower, than those on graphite, against marks of 25% and 7%. It met our marks on 6 bond lengths in graphene's holes (1.2% off on average; 4 are EXAFS fits of N-doped carbon powders) and on adatoms' sites and magnetism (5 of 6 right, but not Co's site). The search can miss a lower path or minimum. A second one, with other random starts and twice the effort, moved 5 of 58 random cases' barriers by over 0.1 eV: one down by 0.4 eV (53%), and four up by 8 to 14%. Another learned potential led DFT to a barrier over 0.1 eV lower in 2 of 27 (by 4 to 5%), and to such a deeper minimum in 1 of 28 (by 7% of its binding). Cells about twice as large moved 10 barriers by 0.05 eV on average (1.5% of their mean, but 45% of the smallest), and their binding energies by up to 7%, though the cases that depend most on the k-mesh weren't among them. In 4 cases VASP, on the same structures, differed by up to 0.02 eV in the barrier (at most 8%) and up to 0.13 eV in the binding energy (29% of that one)."], "members": [{"member": "monolayer 1H-MoSe₂", "r²SCAN+rVV10": 7.86, "HSE06+rVV10": 7.51, "rev-vdW-DF2": 7.53, "RPBE": 7.84}, {"member": "monolayer 1H-MoS₂", "r²SCAN+rVV10": 10.03, "HSE06+rVV10": 9.68, "rev-vdW-DF2": 9.65, "RPBE": 10.08}, {"member": "monolayer 1H-MoTe₂", "r²SCAN+rVV10": 5.58, "HSE06+rVV10": 5.27, "rev-vdW-DF2": 5.45, "RPBE": 5.56}, {"member": "monolayer 1H-NbS₂", "rev-vdW-DF2": 5.97, "r²SCAN+rVV10": 6.34, "RPBE": 6.07}, {"member": "monolayer 1H-TaS₂", "rev-vdW-DF2": 6.54, "r²SCAN+rVV10": 6.84, "RPBE": 6.7}, {"member": "monolayer 1H-WSe₂", "r²SCAN+rVV10": 8.59, "HSE06+rVV10": 8.48, "rev-vdW-DF2": 8.28, "RPBE": 8.67}, {"member": "monolayer 1H-WS₂", "r²SCAN+rVV10": 11.18, "HSE06+rVV10": 11.08, "rev-vdW-DF2": 10.85, "RPBE": 11.39}, {"member": "monolayer 1T-HfSe₂", "note": "The finer k-mesh moved r²SCAN+rVV10's barrier from 4.62 to 5.08 eV, so it probably depends on the cell's size too. On that mesh the guest leaves a band partly filled, which at this coverage costs an energy that a lone atom wouldn't pay.", "r²SCAN+rVV10": 5.08, "HSE06+rVV10": 5.06, "rev-vdW-DF2": 4.48, "RPBE": 4.63}, {"member": "monolayer 1T-HfS₂", "r²SCAN+rVV10": 4.65, "HSE06+rVV10": 4.55, "rev-vdW-DF2": 4.22, "RPBE": 4.51}, {"member": "monolayer 1T-PtSe₂", "note": "The finer k-mesh moved r²SCAN+rVV10's barrier from 4.10 to 4.37 eV, so it probably depends on the cell's size too.", "r²SCAN+rVV10": 4.37, "HSE06+rVV10": 4.52, "rev-vdW-DF2": 3.9, "RPBE": 4.04}, {"member": "monolayer 1T-PtS₂", "r²SCAN+rVV10": 5.24, "HSE06+rVV10": 5.16, "rev-vdW-DF2": 4.95, "RPBE": 5.13}, {"member": "monolayer 1T-SnS₂", "r²SCAN+rVV10": 2.21, "HSE06+rVV10": 2.17, "rev-vdW-DF2": 2.06, "RPBE": 2.12}, {"member": "monolayer 1T-TiS₂", "r²SCAN+rVV10": 4.74, "HSE06+rVV10": 4.63, "rev-vdW-DF2": 4.31, "RPBE": 4.53}, {"member": "monolayer 1T-ZrS₂", "r²SCAN+rVV10": 3.91, "HSE06+rVV10": 3.62, "rev-vdW-DF2": 3.59, "RPBE": 3.69}, {"member": "monolayer GaS", "note": "The finer k-mesh moved r²SCAN+rVV10's barrier from 3.49 to 3.82 eV, so it probably depends on the cell's size too.", "r²SCAN+rVV10": 3.82, "HSE06+rVV10": 3.64, "rev-vdW-DF2": 3.21, "RPBE": 3.26}, {"member": "monolayer GaSe", "note": "The finer k-mesh moved r²SCAN+rVV10's barrier from 3.33 to 3.72 eV, so it probably depends on the cell's size too.", "r²SCAN+rVV10": 3.72, "HSE06+rVV10": 3.52, "rev-vdW-DF2": 3.12, "RPBE": 3.15}, {"member": "monolayer InSe", "r²SCAN+rVV10": 3.13, "HSE06+rVV10": 3.03, "rev-vdW-DF2": 2.85, "RPBE": 3.13}], "agreement": {"margin": 0.1, "all methods": {"on_each_member's_sign": {"agree": 17, "disagree": 0}, "on_each_pair's_order": {"agree": 128, "disagree": 0, "too_close_to_tell": 8}}, "rev-vdW-DF2 against r²SCAN+rVV10": {"on_each_member's_sign": {"agree": 17, "disagree": 0}, "on_each_pair's_order": {"agree": 133, "disagree": 0, "too_close_to_tell": 3}, "mean_difference": -0.372, "mean_absolute_difference_as_percent_of_the_mean_size": 6.5, "mean_absolute_difference_in_changes_between_members_as_percent_of_their_mean_size": 5.7}, "RPBE against r²SCAN+rVV10": {"on_each_member's_sign": {"agree": 17, "disagree": 0}, "on_each_pair's_order": {"agree": 131, "disagree": 0, "too_close_to_tell": 5}, "mean_difference": -0.164, "mean_absolute_difference_as_percent_of_the_mean_size": 3.6, "mean_absolute_difference_in_changes_between_members_as_percent_of_their_mean_size": 9.1}, "HSE06+rVV10 against r²SCAN+rVV10": {"on_each_member's_sign": {"agree": 15, "disagree": 0}, "on_each_pair's_order": {"agree": 99, "disagree": 0, "too_close_to_tell": 6}, "mean_difference": -0.146, "mean_absolute_difference_as_percent_of_the_mean_size": 3.0, "mean_absolute_difference_in_changes_between_members_as_percent_of_their_mean_size": 5.4}}}, {"quantity": "the atom's binding energy in the deepest minimum that was found at the opening with the sheet's atoms in their places, from the free atom (positive where it binds), in eV", "methods_and_checks": ["Plane-wave PAW DFT in our DFT code, on a neutral, free-standing sheet. r²SCAN+rVV10 (in TaS₂ and NbS₂, rev-vdW-DF2) relaxed the minima and paths, which the learned potential PET-MAD-S 1.6 proposed, and the other functionals are single points at its structures. The barriers are unchecked, as we found no measured one for a metal's passage through a known opening. Against related measurements, mostly on supported sheets or bulk crystals, r²SCAN+rVV10 missed two of our marks. Taking a top under the free atom's energy plus 0.3 eV as passable, it gave 4 of 5 reported outcomes (3 of them inferred with DFT's help), but not the only one that was blocked, Au at bilayer silica. For K on graphene it gave a binding 46% (0.46 eV) stronger, and a height just over 7% lower, than those on graphite, against marks of 25% and 7%. It met our marks on 6 bond lengths in graphene's holes (1.2% off on average; 4 are EXAFS fits of N-doped carbon powders) and on adatoms' sites and magnetism (5 of 6 right, but not Co's site). The search can miss a lower path or minimum. A second one, with other random starts and twice the effort, moved 5 of 58 random cases' barriers by over 0.1 eV: one down by 0.4 eV (53%), and four up by 8 to 14%. Another learned potential led DFT to a barrier over 0.1 eV lower in 2 of 27 (by 4 to 5%), and to such a deeper minimum in 1 of 28 (by 7% of its binding). Cells about twice as large moved 10 barriers by 0.05 eV on average (1.5% of their mean, but 45% of the smallest), and their binding energies by up to 7%, though the cases that depend most on the k-mesh weren't among them. In 4 cases VASP, on the same structures, differed by up to 0.02 eV in the barrier (at most 8%) and up to 0.13 eV in the binding energy (29% of that one)."], "members": [{"member": "monolayer 1H-MoSe₂", "r²SCAN+rVV10": 2.8, "HSE06+rVV10": 2.89, "rev-vdW-DF2": 2.37, "RPBE": 1.98}, {"member": "monolayer 1H-MoS₂", "r²SCAN+rVV10": 3.02, "HSE06+rVV10": 3.09, "rev-vdW-DF2": 2.63, "RPBE": 2.26}, {"member": "monolayer 1H-MoTe₂", "r²SCAN+rVV10": 2.67, "HSE06+rVV10": 2.85, "rev-vdW-DF2": 2.23, "RPBE": 1.86}, {"member": "monolayer 1H-NbS₂", "note": "In rev-vdW-DF2 a minimum away from the opening lies 0.18 eV deeper.", "rev-vdW-DF2": 3.23, "r²SCAN+rVV10": 3.53, "RPBE": 2.88}, {"member": "monolayer 1H-TaS₂", "note": "In rev-vdW-DF2 a minimum away from the opening lies 0.1 eV deeper.", "rev-vdW-DF2": 3.05, "r²SCAN+rVV10": 3.33, "RPBE": 2.68}, {"member": "monolayer 1H-WSe₂", "r²SCAN+rVV10": 2.44, "HSE06+rVV10": 2.45, "rev-vdW-DF2": 2.07, "RPBE": 1.66}, {"member": "monolayer 1H-WS₂", "r²SCAN+rVV10": 2.65, "HSE06+rVV10": 2.65, "rev-vdW-DF2": 2.31, "RPBE": 1.91}, {"member": "monolayer 1T-HfSe₂", "note": "In r²SCAN+rVV10 a minimum away from the opening lies 0.16 eV deeper. The finer k-mesh moved r²SCAN+rVV10's barrier from 4.62 to 5.08 eV, so it probably depends on the cell's size too. On that mesh the guest leaves a band partly filled, which at this coverage costs an energy that a lone atom wouldn't pay.", "r²SCAN+rVV10": 2.44, "HSE06+rVV10": 2.37, "rev-vdW-DF2": 2.19, "RPBE": 1.95}, {"member": "monolayer 1T-HfS₂", "note": "In r²SCAN+rVV10 a minimum away from the opening lies 0.16 eV deeper.", "r²SCAN+rVV10": 2.58, "HSE06+rVV10": 2.5, "rev-vdW-DF2": 2.32, "RPBE": 2.06}, {"member": "monolayer 1T-PtSe₂", "note": "The finer k-mesh moved r²SCAN+rVV10's barrier from 4.10 to 4.37 eV, so it probably depends on the cell's size too.", "r²SCAN+rVV10": 3.0, "HSE06+rVV10": 2.99, "rev-vdW-DF2": 2.62, "RPBE": 2.23}, {"member": "monolayer 1T-PtS₂", "r²SCAN+rVV10": 3.16, "HSE06+rVV10": 3.16, "rev-vdW-DF2": 2.77, "RPBE": 2.4}, {"member": "monolayer 1T-SnS₂", "r²SCAN+rVV10": 3.11, "HSE06+rVV10": 2.98, "rev-vdW-DF2": 2.92, "RPBE": 2.54}, {"member": "monolayer 1T-TiS₂", "r²SCAN+rVV10": 3.4, "HSE06+rVV10": 3.36, "rev-vdW-DF2": 3.08, "RPBE": 2.79}, {"member": "monolayer 1T-ZrS₂", "r²SCAN+rVV10": 2.86, "HSE06+rVV10": 2.69, "rev-vdW-DF2": 2.68, "RPBE": 2.41}, {"member": "monolayer GaS", "note": "The finer k-mesh moved r²SCAN+rVV10's barrier from 3.49 to 3.82 eV, so it probably depends on the cell's size too.", "r²SCAN+rVV10": 2.34, "HSE06+rVV10": 2.22, "rev-vdW-DF2": 2.1, "RPBE": 1.76}, {"member": "monolayer GaSe", "note": "The finer k-mesh moved r²SCAN+rVV10's barrier from 3.33 to 3.72 eV, so it probably depends on the cell's size too.", "r²SCAN+rVV10": 2.3, "HSE06+rVV10": 2.18, "rev-vdW-DF2": 1.98, "RPBE": 1.66}, {"member": "monolayer InSe", "r²SCAN+rVV10": 2.5, "HSE06+rVV10": 2.38, "rev-vdW-DF2": 2.23, "RPBE": 1.89}], "agreement": {"margin": 0.1, "all methods": {"on_each_member's_sign": {"agree": 17, "disagree": 0}, "on_each_pair's_order": {"agree": 99, "disagree": 8, "too_close_to_tell": 29}}, "rev-vdW-DF2 against r²SCAN+rVV10": {"on_each_member's_sign": {"agree": 17, "disagree": 0}, "on_each_pair's_order": {"agree": 112, "disagree": 0, "too_close_to_tell": 24}, "mean_difference": -0.315, "mean_absolute_difference_as_percent_of_the_mean_size": 11.1, "mean_absolute_difference_in_changes_between_members_as_percent_of_their_mean_size": 20.4}, "RPBE against r²SCAN+rVV10": {"on_each_member's_sign": {"agree": 17, "disagree": 0}, "on_each_pair's_order": {"agree": 107, "disagree": 2, "too_close_to_tell": 27}, "mean_difference": -0.659, "mean_absolute_difference_as_percent_of_the_mean_size": 23.3, "mean_absolute_difference_in_changes_between_members_as_percent_of_their_mean_size": 29.8}, "HSE06+rVV10 against r²SCAN+rVV10": {"on_each_member's_sign": {"agree": 15, "disagree": 0}, "on_each_pair's_order": {"agree": 83, "disagree": 1, "too_close_to_tell": 21}, "mean_difference": -0.034, "mean_absolute_difference_as_percent_of_the_mean_size": 2.9, "mean_absolute_difference_in_changes_between_members_as_percent_of_their_mean_size": 28.4}}}]}